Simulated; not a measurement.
{"formula": "Sr2MgReO6", "space_group": "C2/m", "property": "a calculation that gave no result", "of": {"calculation": "magnetocrystalline anisotropy", "settings": {"functional": "r2SCAN", "self-consistent": false}}, "method": {"name": "magnetocrystalline anisotropy, for the crystal as relaxed in r²SCAN", "program": "dft"}, "notes": ["The remaining notes are on the crystal's structure and ground state.", "Without a U, r²SCAN can turn an insulating oxide or halide with moments into a metal.", "The magnetic orders were compared without spin–orbit coupling, which is strong on Re, and can change which is lowest.", "r²SCAN can give a metal moments that are too large, or that the real one lacks, and can choose the wrong order."], "structure": {"cell": {"a": 9.651, "b": 5.559, "c": 5.601, "beta": 125.41}, "sites": [["Sr", "4i", 0.2499, 0, 0.749], ["Mg", "2a", 0, 0, 0], ["Re", "2d", 0, 0.5, 0.5], ["O", "4i", 0.2586, 0, 0.2182], ["O", "8j", 0.0206, 0.2582, 0.2795]], "relaxed_in": "r²SCAN", "starting_structure": "a measured one from the Crystallography Open Database"}, "ground_state": {"method": "r²SCAN", "program": "dft", "energy_above_hull_meV_per_atom": 0, "magnetic_order": "ferromagnetic"}, "notes_on_the_results": {"notes": ["The anisotropy is not settled, since the spins' response to spin–orbit coupling could not be solved.", "The remaining notes are on the crystal's structure and ground state.", "The crystal's relaxation began in space group I4/mmm with 10 atoms in the primitive cell, and didn't keep that symmetry.", "The ground state's Fermi level lies about 0.5 eV above a gap of about 1.9 eV, with 1 electron between them for every 10 atoms."]}, "run_times": {"this_calculation": ["r²SCAN single point with force-theorem magnetic anisotropy, stopped by an error (40 atoms, 98 k-points, spin-polarised): 3.5 min on 16 vCPUs (AMD EPYC)."]}}